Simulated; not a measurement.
{"formula": "ZnBeTe2", "space_group": "Cm", "property": "spin–orbit splittings at the band edges", "method": {"name": "r²SCAN with spin–orbit coupling", "program": "dft", "known_error": "In our tests on 11 semiconductors with no atom heavier than tellurium, r²SCAN's split-off energies were typically 5% under the measured ones (in Carrier and Wei, arXiv:cond-mat/0403409), while its gaps are usually too narrow, and its spin splittings have had only one test against measurement (Sakano et al., arXiv:1205.3005)."}, "notes": ["The bands, and so the gap, were made self-consistent with spin–orbit coupling, with no atom moved.", "Coordinates of k are in the reciprocal axes of the conventional cell.", "The remaining notes are on the crystal's structure and ground state.", "The gap in r²SCAN+rVV10 is typically 20 to 30% too narrow, by our tests.", "With spin–orbit coupling a gap in r²SCAN+rVV10 is usually too narrow, so it needn't be nearer the real one than the gap without."], "structure": {"cell": {"a": 15.374, "b": 4.125, "c": 7.168, "beta": 117.48}, "sites": [["Zn", "2a", 0, 0, 0], ["Zn", "2a", 0.2434, 0, 0.9112], ["Be", "2a", 0.4943, 0, 0.4907], ["Be", "2a", 0.7498, 0, 0.418], ["Te", "2a", 0.0524, 0, 0.7021], ["Te", "2a", 0.3114, 0, 0.3216], ["Te", "2a", 0.568, 0, 0.2485], ["Te", "2a", 0.8093, 0, 0.7967]], "relaxed_in": "r²SCAN+rVV10", "starting_structure": "a calculated one from the Alexandria database"}, "values": {"r²SCAN_gap_without_the_coupling_eV": 2.15, "r²SCAN_gap_with_the_coupling_eV": 1.89, "valence_top_at": "Γ", "conduction_bottom_at": "near k = (0.69, 0.49, −0.5)", "valence_spin_splitting_meV": 0, "valence_spin_splitting_coefficient_α_eV_Å": 0.11, "conduction_spin_splitting_meV": 15}, "ground_state": {"method": "r²SCAN+rVV10", "program": "dft", "energy_above_hull_meV_per_atom": 27, "magnetic_order": "none"}, "notes_on_the_results": {"notes": ["Without the coupling, the valence edge at Γ has three levels within 223 meV. With it, the second pair of levels there lies 130 meV lower than the first, and the third 970 meV lower. The closest fit to one threefold level has a split-off energy of 890 meV. That doesn't count as a value, since without the coupling another level lies 867 meV lower, and the coupling here may be strong enough to mingle the two.", "Without the coupling, the conduction edge isn't a threefold level that lies clear of the other bands, so it gets no split-off energy.", "Spins at the valence edge: the band's two branches lie within 1 meV of each other. Near Γ they part by 2αk, with a linear coefficient α of 0.11 eV Å along [0 1 0], 0.06 roughly along [1 0 3], and next to nothing at right angles to both. The spins keep mostly to one axis, roughly along [1 0 3]. Their component along it makes up 96% of their squared length, with each direction of k weighted by its splitting squared. But the spin–orbit field that splits the branches keeps less to one axis than the spins do, since they follow it more fully along some axes than along others. The field's share, which is the largest α² over the sum of α² along α's three principal axes, is 79%, and counts as the overall share. Rashba's pattern makes up 67% of the spins' squared length, with the same weights.", "Spins at the conduction edge: the band's two branches lie 15 meV apart. The edge lies 0.089 Å⁻¹ from the zone-boundary point k = (0.5, 0.5, −0.5), where time reversal makes them meet, and 14 meV lower than the band there. Near that point they part by 2αk, with α of 0.21 eV Å roughly along [1 −2 −3] and next to nothing across it. But the edge lies in a direction in which they part far less, so it has been moved by something else, and no linear coefficient describes it."]}, "run_times": {"this_property": ["r²SCAN single point, 2 runs (8 atoms): 9 s (48 k-points) and 14 s (192 k-points) on 4 vCPUs (AMD EPYC).", "r²SCAN single point with band energies, 4 runs (8 atoms, 48 k-points): from 8 s (bands at 12 k-points) to 16 s (bands at 91 k-points) on 4 vCPUs (AMD EPYC), summing to 41 s.", "r²SCAN+SOC single point with band energies (8 atoms, 48 k-points, with a search for the band edges over many further k-points): 16 s on 16 vCPUs (AMD EPYC).", "Together these used 8.5 vCPU-minutes."]}}